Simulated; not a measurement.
{"formula": "Ba3O2S", "space_group": "P-3m1", "property": "surface energy and band edges", "of": {"face": "(1 0 -1 0)", "termination": "O (out of BaO), with Ba (out of BaO) at 1.19 Å and BaS at 2.37 Å beneath it as cut"}, "method": {"name": "r²SCAN on a slab", "program": "dft"}, "notes": ["The cut isn't flat, but goes round some atoms.", "The cut breaks 14.4 Ba–O (2.82 Å) and 4.8 Ba–S (3.11 Å) bonds per nm², for the two new faces together.", "The slab is bare and stoichiometric. A learned potential (PET-OMat) chose its cut and starting positions, from which r²SCAN relaxed it, with its middle held.", "The remaining notes are on the crystal's structure and ground state.", "The gap in r²SCAN is typically 20 to 30% too narrow, by our tests."], "caution": "Some of these results are doubtful; see the notes after them.", "structure": {"cell": {"a": 4.107, "c": 10.147}, "sites": [["Ba", "1a", 0, 0, 0], ["Ba", "2d", "1/3", "2/3", 0.3024], ["O", "2d", "1/3", "2/3", 0.8487], ["S", "1b", 0, 0, 0.5]], "relaxed_in": "r²SCAN", "starting_structure": "a calculated one from the Open Quantum Materials Database", "slab": {"atoms": 36, "thickness_A": 21.3, "surface_cell": {"a": 4.11, "b": 10.15, "gamma": 90.0}}}, "values": {"surface_energy_J_per_m2": null, "ionisation_energy_eV": null, "electron_affinity_eV": null}, "ground_state": {"method": "r²SCAN", "program": "dft", "energy_above_hull_meV_per_atom": 76, "magnetic_order": "none"}, "notes_on_the_results": {"notes": ["More than 3.5 Å below the face, neighbouring atoms move 0.6 Å against each other as the slab relaxes, so it may no longer be a piece of this crystal. So its figures are unreliable, and none is given as a value."], "on_the_method": {"known_error": "None applies, since it gives no value."}}, "run_times": {"this_property": ["The learned potential PET-OMat, first guess at the structure, which DFT may not use (6 atoms): 9 s on 4 vCPUs (AMD EPYC).", "The learned potential PET-OMat, screening and relaxations of candidate slabs, 3 runs (at most 128 atoms): from 57 s (1 face) to 3.5 min (13 faces) on 16 vCPUs (AMD EPYC), summing to 5.9 min.", "r²SCAN relaxation in a fixed cell, 10 runs (cell with vacuum): from 14 s (24 atoms, 8 k-points, 7 steps) to 1.7 min (84 atoms, 4 k-points, 8 steps) on 16 vCPUs, summing to 6.9 min.", "r²SCAN single point, 7 runs: from 6 s (6 atoms, 90 k-points) to 28 s (30 atoms, 10 k-points, cell with vacuum) on 4 vCPUs, summing to 1.7 min.", "r²SCAN single point, 10 runs (cell with vacuum): from 12 s (60 atoms, 4 k-points) to 1.7 min (84 atoms, 6 k-points) on 16 vCPUs, summing to 5.7 min.", "r²SCAN single point with band energies, 5 runs (cell with vacuum): from 36 s (36 atoms, 10 k-points, bands at 21 k-points) to 4.2 min (84 atoms, 6 k-points, bands at 17 k-points) on 16 vCPUs (Intel Xeon), summing to 11 min.", "r²SCAN single point with band energies, 2 runs (6 atoms, bands at 1 k-point): 5 s (72 k-points) and 5 s (50 k-points) on 4 vCPUs (AMD EPYC).", "HSE06 single point, 4 runs: from 9 s (6 atoms, 72 k-points) to 3.4 min (60 atoms, 4 k-points, cell with vacuum) on 16 vCPUs, summing to 5.6 min.", "Together these used 9.5 vCPU-hours.", "These runs were for 5 cuts of its faces together."]}}